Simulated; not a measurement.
{"material": "amorphous In₇₉Zn₂₁ oxide", "family": "amorphous oxide semiconductors", "design": {"base": "In", "second": "Zn", "second_percent": 21, "third": null, "third_percent": 0, "fourth": null, "fourth_percent": 0}, "nominal_atomic_percent": {"In": 32.99, "O": 58.25, "Zn": 8.77}, "method": "One cell of this glass, which learned potentials quenched from the melt and DFT then relaxed. One cell's values scatter about the glass's. Springs kept the hot anions from pairing. So fast a quench leaves more disorder than a real glass has, and the composition may really crystallise or unmix. VASP then calculated the cells in r²SCAN+rVV10 at one k-point, without spin. A cell counts as relaxed if no force is over 0.15 eV/Å. A learned potential proposes how the ions follow a strain or a field, and directions in which it slides are pinned. That can leave one cell's modulus a fifth too high. The moduli are Voigt's averages, an upper bound. Neighbours are counted within 1.32 times the cation's usual distance to its three nearest anions, and their means are over the cations. The mean bond length averages each kind of bond's median. The formation energy is from the elements' crystals and molecules, whose runs had their own cutoff and k-meshes, with no correction. The electrons' responses are plain r²SCAN's. The spectrum is of independent electrons on a finer mesh, with the empty bands raised by HSE06's shift. Tauc's line is fitted where α is 30,000 to 200,000 per cm, and no gap is given where it ends well below the cells' lowest transitions. The index is at 633 nm, from ε∞ in a finite field, with that spectrum's dispersion.", "check_against_measurements": {"summary": "Against measurements on dense films and bulk glasses of oxides and oxynitrides, this method's mean error, and its root-mean-square error in a change, were: density 1% low and 5% (45 cases); Young's modulus 18% low and 21% (29 cases); index 1% high and 3% (34 cases); dielectric constant κ 3% low and 37% (76 cases); Tauc gap 13% low and 23% (31 cases, and 1 with no value). Over amorphous materials of all sorts, they were 1% high and 2% for 50 bond lengths, and 1% high and 13% for 53 coordination numbers. No formation energy or thermal conductivity was compared.", "properties": {"density": {"bar": "met", "least_change_taken_as_resolved": "12%"}, "Young's modulus": {"bar": "missed, with an error in a change of 21% (23% among films), against a bar of 11% and 64% for predicting no change", "least_change_taken_as_resolved": "26%"}, "refractive index": {"bar": "missed, with an error in a change of 4.1% among films, against a bar of 3.5% and 19% for predicting no change", "least_change_taken_as_resolved": "7%"}, "dielectric constant κ": {"bar": "missed, with an error in a change of 37% (45% among films), against a bar of 15% and 90% for predicting no change", "least_change_taken_as_resolved": "57%"}, "mean bond length": {"bar": "missed, with an error in a change of 2.7% among films, against a bar of 2% and 22% for predicting no change", "least_change_taken_as_resolved": "4%"}, "mean coordination number": {"bar": "missed, with an error in a change of 13% (15% among films), against a bar of 10% and 69% for predicting no change", "least_change_taken_as_resolved": "17%"}}}, "atoms_in_the_cell": {"In": 34, "O": 60, "Zn": 9}, "density_g_per_cm3": 6.817, "youngs_modulus_gpa": 117.739, "mean_coordination": 5.395, "mean_bond_length_angstrom": 2.141, "formation_energy_ev_per_atom": -1.742, "bulk_modulus_gpa": 118.602, "shear_modulus_gpa": 44.112, "failures": [], "structure_from_the_learned_potential": {"cubic_cell_side_angstrom": 11.011, "positions_angstrom": {"In": [[2.694, 10.761, 1.883], [9.532, 4.003, 7.639], [7.332, 7.759, 9.919], [3.658, 5.971, 2.158], [6.426, 5.63, 7.572], [8.182, 1.912, 2.357], [0.575, 1.129, 3.888], [2.551, 8.391, 7.437], [5.838, 10.899, 3.802], [3.351, 5.507, 6.345], [5.75, 2.523, 6.594], [1.233, 7.493, 0.845], [7.362, 10.4, 0.662], [9.117, 7.34, 2.408], [2.18, 10.689, 9.805], [8.778, 1.69, 5.583], [10.468, 3.918, 1.763], [7.096, 4.823, 1.588], [4.186, 8.07, 10.351], [10.426, 1.412, 10.177], [7.961, 10.576, 8.141], [9.822, 5.925, 10.181], [2.445, 2.816, 0.897], [8.684, 9.662, 4.57], [10.448, 9.08, 9.396], [7.317, 3.045, 9.745], [3.583, 3.023, 4.073], [4.773, 4.946, 10.297], [1.72, 5.416, 9.353], [0.583, 6.209, 4.428], [9.346, 7.332, 6.568], [3.184, 8.412, 4.221], [0.37, 0.514, 7.093], [8.397, 4.871, 4.558]], "O": [[10.534, 2.511, 6.545], [10.053, 2.5, 3.417], [3.706, 9.572, 8.963], [4.689, 4.053, 5.546], [8.744, 9.274, 6.628], [8.267, 6.487, 0.471], [7.898, 3.538, 6.144], [5.646, 6.646, 9.35], [2.376, 1.74, 2.846], [1.062, 9.656, 7.958], [2.646, 9.144, 0.478], [6.471, 9.168, 4.892], [0.862, 10.401, 2.796], [0.458, 2.419, 0.699], [3.664, 3.949, 2.178], [9.159, 7.422, 8.708], [1.387, 1.392, 8.856], [3.024, 3.792, 10.111], [8.603, 3.515, 0.803], [5.925, 8.758, 0.332], [2.08, 7.231, 5.637], [0.626, 7.355, 9.804], [7.183, 0.99, 6.839], [4.236, 1.301, 7.709], [9.124, 0.588, 0.995], [5.492, 6.021, 1.071], [7.378, 6.365, 3.188], [0.344, 10.546, 10.737], [5.899, 3.416, 0.217], [2.259, 4.112, 7.498], [3.063, 6.604, 8.29], [3.085, 6.396, 0.083], [7.772, 9.101, 2.431], [9.927, 0.003, 8.517], [7.283, 3.575, 3.28], [7.596, 6.313, 5.97], [3.376, 0.972, 0.24], [6.283, 9.323, 8.293], [1.973, 4.499, 4.702], [0.389, 5.453, 0.679], [10.898, 4.568, 9.082], [9.032, 2.364, 8.995], [4.733, 7.243, 3.421], [8.053, 4.981, 8.879], [4.818, 1.401, 4.87], [1.957, 7.099, 2.871], [5.052, 6.859, 6.382], [8.416, 9.53, 10.105], [3.692, 9.519, 6.035], [6.254, 0.779, 1.869], [6.461, 0.814, 9.987], [10.017, 5.42, 3.197], [10.253, 0.138, 5.257], [4.036, 9.997, 3.193], [10.267, 5.493, 6.063], [5.636, 3.831, 8.378], [10.404, 8.358, 1.199], [1.832, 1.367, 5.667], [9.904, 7.88, 4.416], [7.863, 0.573, 4.033]], "Zn": [[6.236, 7.111, 4.725], [10.478, 10.258, 1.475], [2.928, 2.576, 8.478], [1.163, 3.373, 6.081], [5.255, 1.551, 0.383], [3.511, 0.449, 6.042], [6.162, 7.817, 2.075], [5.566, 8.856, 6.603], [5.179, 10.936, 8.763]]}}, "structure_relaxed_by_dft": {"cubic_cell_side_angstrom": 10.992, "positions_angstrom": {"In": [[2.687, 10.734, 1.854], [9.509, 3.982, 7.629], [7.316, 7.761, 9.905], [3.653, 5.953, 2.159], [6.414, 5.623, 7.558], [8.155, 1.917, 2.348], [0.578, 1.103, 3.878], [2.556, 8.372, 7.42], [5.823, 10.88, 3.787], [3.346, 5.503, 6.329], [5.748, 2.523, 6.578], [1.235, 7.469, 0.835], [7.35, 10.392, 0.665], [9.095, 7.338, 2.399], [2.187, 10.675, 9.768], [8.768, 1.698, 5.543], [10.456, 3.908, 1.774], [7.072, 4.829, 1.588], [4.182, 8.048, 10.324], [10.417, 1.413, 10.16], [7.954, 10.572, 8.14], [9.789, 5.892, 10.171], [2.441, 2.812, 0.888], [8.654, 9.64, 4.576], [10.437, 9.062, 9.411], [7.301, 3.033, 9.738], [3.571, 3.01, 4.064], [4.762, 4.941, 10.269], [1.717, 5.395, 9.334], [0.577, 6.202, 4.42], [9.345, 7.324, 6.575], [3.151, 8.415, 4.196], [0.363, 0.499, 7.076], [8.382, 4.877, 4.557]], "O": [[10.508, 2.496, 6.529], [10.034, 2.489, 3.427], [3.714, 9.553, 8.935], [4.679, 4.051, 5.535], [8.728, 9.261, 6.631], [8.241, 6.48, 0.48], [7.868, 3.54, 6.137], [5.643, 6.641, 9.326], [2.365, 1.724, 2.825], [1.072, 9.639, 7.953], [2.65, 9.112, 0.467], [6.458, 9.158, 4.888], [0.887, 10.332, 2.821], [0.456, 2.423, 0.699], [3.679, 3.929, 2.169], [9.141, 7.404, 8.706], [1.378, 1.396, 8.831], [3.02, 3.778, 10.09], [8.59, 3.522, 0.798], [5.905, 8.77, 0.332], [2.066, 7.218, 5.63], [0.631, 7.33, 9.77], [7.188, 0.997, 6.825], [4.241, 1.305, 7.697], [9.118, 0.594, 1.003], [5.477, 6.034, 1.062], [7.361, 6.359, 3.191], [0.372, 10.541, 10.745], [5.883, 3.418, 0.224], [2.254, 4.11, 7.477], [3.077, 6.589, 8.286], [3.077, 6.368, 0.082], [7.766, 9.1, 2.434], [9.924, 10.988, 8.516], [7.269, 3.577, 3.279], [7.595, 6.314, 5.974], [3.37, 0.97, 0.215], [6.282, 9.302, 8.292], [1.968, 4.489, 4.673], [0.387, 5.436, 0.678], [10.877, 4.543, 9.067], [9.011, 2.349, 8.978], [4.706, 7.234, 3.428], [8.033, 4.965, 8.875], [4.811, 1.404, 4.858], [1.938, 7.083, 2.867], [5.041, 6.855, 6.373], [8.413, 9.524, 10.101], [3.678, 9.502, 6.008], [6.237, 0.791, 1.865], [6.469, 0.825, 9.971], [9.994, 5.417, 3.189], [10.238, 0.113, 5.239], [4.038, 9.974, 3.156], [10.255, 5.476, 6.061], [5.617, 3.828, 8.365], [10.381, 8.337, 1.168], [1.825, 1.362, 5.652], [9.889, 7.863, 4.414], [7.844, 0.575, 4.017]], "Zn": [[6.225, 7.1, 4.717], [10.465, 10.238, 1.491], [2.927, 2.571, 8.462], [1.152, 3.366, 6.067], [5.233, 1.558, 0.384], [3.504, 0.448, 6.04], [6.133, 7.819, 2.077], [5.555, 8.842, 6.601], [5.178, 10.924, 8.757]]}}, "run_times": ["melt and quench on the learned potential PET-MAD-S 1.6, 6 runs (98 to 103 atoms): 6,493 to 7,800 s each on 4 vCPUs (AMD EPYC, Intel Xeon).", "r²SCAN+rVV10 relaxation in VASP, 6 runs (98 to 103 atoms): 837 to 7,143 s each on 16 vCPUs (AMD EPYC, Intel Xeon).", "r²SCAN response to a field in VASP, 4 runs (103 atoms): 1,605 to 3,127 s each on 16 vCPUs (AMD EPYC, Intel Xeon).", "r²SCAN+rVV10 force constants in VASP, 4 runs (103 atoms): 1,376 to 2,043 s each on 16 vCPUs (AMD EPYC, Intel Xeon).", "r²SCAN+rVV10 elastic constants in VASP, 6 runs (98 to 103 atoms): 2,233 to 4,158 s each on 16 vCPUs (AMD EPYC, Intel Xeon).", "HSE06 levels in VASP, 4 runs (103 atoms): 269 to 503 s each on 16 vCPUs (AMD EPYC).", "r²SCAN optical spectrum in VASP, 4 runs (103 atoms): 1,323 to 1,880 s each on 16 vCPUs (AMD EPYC, Intel Xeon)."]}